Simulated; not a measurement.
{"formula": "Zn2VN3", "space_group": "Cmc2_1", "property": "point defect", "of": {"defect": "Zn vacancy"}, "method": {"name": "r²SCAN supercell at one k-point, searched from several starting structures in PBEsol, corrected for its size, and set against HSE06's band edges", "program": "VASP 6.6.1, with our DFT code for the band edges and the permittivity, and pydefect 0.10.1 for the correction"}, "notes": ["Charges from +4 to −2 were calculated, in a supercell of 72 atoms whose images lie 9.5 Å apart. There, at one mean-value k-point, away from Γ, VASP relaxed 51 defect structures with PBEsol, and then, with r²SCAN, the best at each charge that the defect held. A relaxation stops, often at its first step in the second functional, once it is predicted to gain under 4 meV more in the first or 8 meV in the second, and that gain is counted. One that runs out of steps may have up to 50 meV left. The size correction (after Kumagai and Oba) uses a static permittivity of 14.6 to 17.3 by axis.", "At a charge of 0 or above, the vacancy's holes can bond the anions around it in many ways. So further starting structures brought those anions together, or moved one towards the empty site. The most promising new structures, if any, were also relaxed in r²SCAN, and count where it finds them clearly lower. A still lower one isn't ruled out.", "Each charge's spin was chosen at a k-point that splits degenerate levels, and in PBEsol unless another came close there, so a higher one may be the true one. Only the nearest neighbours are listed, so longer bonds may be left out.", "The remaining notes are on the crystal's structure and ground state.", "The gap in r²SCAN is typically 20 to 30% too narrow, by our tests."], "caution": "Some of these results are doubtful; see the notes after them.", "structure": {"cell": {"a": 9.475, "b": 5.555, "c": 5.225}, "sites": [["Zn", "8b", 0.1665, 0.1642, 0], ["V", "4a", 0, 0.337, 0.4885], ["N", "4a", 0, 0.3548, 0.8453], ["N", "8b", 0.1524, 0.1803, 0.3869]], "relaxed_in": "r²SCAN", "starting_structure": "a calculated one from the Materials Project"}, "values": {"host_band_gap_eV": 2.35, "stable_charges": [4, 3, -2], "further_charges_may_be_stable": true, "transition_levels": [{"charges": "+4/+3", "above_valence_band_eV": 0.7, "below_conduction_band_eV": 1.65}, {"charges": "+3/-2", "above_valence_band_eV": 0.76, "below_conduction_band_eV": 1.58}], "formation_energy_with_fermi_level_at_valence_band_top_eV": {"+4": 1.78, "+3": 2.48, "+2": 3.37, "+1": 4.31, "0": 5.4, "-2": 6.29}, "formation_energy_with_fermi_level_in_mid_gap_eV": 3.94, "growth_for_these_energies": {"chemical_potentials_from_elements_at_0_K_eV": {"Zn": 0.0}, "in_equilibrium_with": ["elemental Zn", "solid VN from the Materials Project"]}, "unpaired_electrons": {"+4": 0, "+3": 1, "-2": 0}, "capture_of_a_carrier": {"charge_before": 3, "captures": "electron", "zero_phonon_line_eV": 1.46, "relaxation_energy_eV": 0.31, "mean_phonon_energy_meV": 88, "huang_rhys_factor": null, "classical_barrier_to_nonradiative_capture_eV": 1.07, "emission_peak_if_radiative_eV": 1.15, "emission_width_at_300_K_eV": 0.4}}, "ground_state": {"method": "r²SCAN", "program": "our DFT code", "energy_above_hull_meV_per_atom": 0, "magnetic_order": "none"}, "notes_on_the_results": {"notes": ["Aligned by the mean electrostatic potential, HSE06's valence-band top lies 0.55 eV below r²SCAN's, and its conduction-band bottom 0.35 eV above r²SCAN's, whose gap is 1.44 eV with the supercell's settings. Unless it is said below, a deep level stays put while those edges move, so its depth changes by that edge's shift.", "The level (+3/−2) takes more than one electron at once (negative U), and there the charge +2 lies 0.13 eV higher, +1 lies 0.30 eV higher, 0 lies 0.64 eV higher and −1 lies 0.11 eV higher with its hole self-trapped (and its self-interaction taken out).", "At a charge of −2, its 4 nearest N (at first 2.01 to 2.06 Å away) move about 0.15 Å outwards. At a charge of +3, with one unpaired electron and 51% of the atoms' spin on one N and one V, one N atom nearby moves 2.0 Å, into the empty site, and then has 2 N at 1.38 Å. At a charge of +4, one N atom nearby moves 2.0 Å, into the empty site, and then has 2 N at 1.32 to 1.35 Å.", "At a charge of 0 it or the atoms near it can rearrange, but the best such structure that was found misses being stable by 0.64 eV where it comes nearest: one N atom nearby moves 1.2 Å, and then has 1 N at 1.37 Å, while one other N atom moves 0.7 Å towards the site.", "By these energies the crystal can't form from N₂ at 1000 K and 1 bar (−1.03 eV for N), so the growth that needs the least of that gas is taken, whether or not it is the best.", "At a charge of +3 the defect can capture an electron from the conduction-band bottom, which frees 1.46 eV. The atoms then move, by 6.9 amu^½ Å in mass-weighted distance, and give 0.31 eV to phonons, so the emission peaks at 1.15 eV. Of that relaxation, 0.13 eV is the correction for the cell's size, mostly for the ions' polarisation beyond it. The motion and its forces are only those within the cell. By the forces that set off that motion, the phonons' mean energy is 88 meV, and so the Huang–Rhys factor is 3.5. That makes the band 0.39 eV wide at half its height in the cold, and 0.40 eV at 300 K. The two states' parabolas cross 1.1 eV up, which is the classical barrier to capture without light. Any error in HSE06's gap passes into these energies. This capture is at the level (+3/+2), 0.89 eV above the valence-band top and 1.46 eV below the conduction-band bottom. That isn't among the levels above, since the state at a charge of +2 misses being stable by 0.13 eV where it comes nearest. In that state, with two unpaired electrons and 63% of the atoms' spin on two N and one V, one N atom nearby moves 1.4 Å, and then has 1 N at 1.22 Å. Stiff modes rule the phonons' mean energy, and far softer ones the atoms' motion, so that Huang–Rhys factor can't be trusted. In our tests in GaN, this method's emission peaks were 0.15 to 0.9 eV too low.", "With the Fermi level at the valence-band top, V on Zn's site and a distant vacancy of V together cost 3.5 eV less, so there this vacancy may turn into such a pair.", "With the Fermi level at the valence-band top, the formation energy is 5.64 eV at a charge of −1. By these runs that charge is never stable."], "on_the_method": {"known_error": "This sort of defect wasn't checked systematically, but donors' levels deeper than 0.1 eV were 0.4 eV from measured ones on average, and anion vacancies' 0.6 eV; formation energies were 0.5 eV off for Schottky and Frenkel pairs, nearly all in halides, and a like calculation of neutral oxygen vacancies was 0.8 eV off."}}, "run_times": {"this_property": ["Our DFT code, r²SCAN single point (12 atoms, 72 k-points): 14 s on 4 vCPUs (Intel Xeon).", "Our DFT code, HSE06 single point with band energies (12 atoms, 5×5×5 k-mesh, bands at 5 k-points): 86 s on 16 vCPUs (AMD EPYC).", "Our DFT code, r²SCAN single point with band energies (12 atoms, 126 k-points, bands at 4 k-points): 11 s on 4 vCPUs (Intel Xeon 6975P-C).", "Our DFT code, r²SCAN DFPT Γ-point phonons, permittivity and Born charges with their ground state (12 atoms, 5×5×5 k-mesh, further k-points of its own for the field's response): 2.1 min on 4 vCPUs (Intel Xeon 6975P-C).", "pydefect, finite-size charge corrections, 57 runs: 2 to 4 s each on 4 vCPUs, summing to 2.5 min.", "Its runs, timed or not, include those on the perfect crystal, and any on an element, but not those behind its hull of competing phases."]}}